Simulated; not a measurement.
{"formula": "YRh2Ge2", "space_group": "I4/mmm", "property": "phonon spectrum", "method": {"name": "harmonic phonons by finite displacements in r²SCAN", "program": "The DFT code for the forces and phonopy 4.13 for the interpolation, with our own scripts for the force constants and sums", "known_error": "In our tests on crystals that r²SCAN makes metals without moments, the entropy at 298 K was typically 2% from the measured one and at worst 13% too low (13 crystals), the highest optical frequency at Γ, without any longitudinal shift, typically 4% and at worst 14% (14), and the zone's boundary wasn't tested."}, "notes": ["The force constants are from frozen waves at 10 distinct wavevectors, on a superlattice that is at least 11 Å across.", "The electrons are smeared by 0.15 eV, which weakens any anomaly that comes from the Fermi surface.", "The sums over the modes are given whether or not the crystal survives to each temperature, and leave out anharmonicity, thermal expansion and the electrons' part.", "The k-points can move a metal's low modes far: in our tests a denser mesh raised one by half in one metal, and made a large imaginary one real in another.", "An instability that the Fermi surface causes between the calculated wavevectors could be missed, as could a weak one to a uniform strain.", "The Debye temperature is that of a Debye spectrum with the same mean frequency, and can lie far from the usual one, which rests on the sound waves.", "The dispersion's lines are in the reciprocal axes of the conventional cell, and run from Γ up to the wave that doubles the primitive cell. A point with * is interpolated, which is least sure for the lowest branches, and can make a real mode imaginary.", "Wavevectors q are in the reciprocal axes of the conventional cell."], "values": {"has_imaginary_modes": false, "highest_frequency_cm-1": 281, "optical_frequencies_at_gamma_cm-1": [118, 118, 129, 137, 147, 147, 227, 239, 239, 265, 265, 273], "frequencies_at_zone_boundary_cm-1": {"q = (0, 0, 1)": [68, 68, 103, 103, 104, 124, 149, 149, 151, 211, 231, 231, 235, 266, 266], "q = (1/2, 1/2, 0)": [79, 89, 98, 111, 119, 123, 160, 161, 171, 228, 229, 232, 234, 263, 281], "q = (1/2, 0, 1/2)": [86, 96, 115, 115, 118, 129, 139, 154, 176, 226, 230, 240, 246, 247, 264]}, "dispersion_cm-1": {"(ζ, 0, 0)": {"ζ = 0": [0, 0, 0, 118, 118, 129, 137, 147, 147, 227, 239, 239, 265, 265, 273], "ζ = 1/4*": [58, 61, 94, 115, 126, 127, 141, 144, 162, 223, 237, 240, 259, 259, 264], "ζ = 1/2": [90, 100, 107, 110, 120, 129, 139, 156, 177, 227, 230, 238, 246, 247, 265], "ζ = 3/4*": [86, 87, 91, 114, 115, 131, 141, 148, 167, 210, 236, 236, 238, 260, 263], "ζ = 1": [68, 68, 103, 103, 104, 124, 149, 149, 151, 211, 231, 231, 235, 266, 266]}, "(ζ, ζ, 0)": {"ζ = 0": [0, 0, 0, 118, 118, 129, 137, 147, 147, 227, 239, 239, 265, 265, 273], "ζ = 1/8*": [37, 41, 76, 119, 121, 126, 138, 150, 154, 224, 239, 240, 258, 266, 266], "ζ = 1/4": [67, 72, 110, 123, 130, 133, 141, 144, 167, 223, 238, 239, 241, 264, 266], "ζ = 3/8*": [80, 84, 110, 119, 120, 122, 154, 163, 167, 227, 229, 233, 236, 264, 275], "ζ = 1/2": [79, 89, 98, 111, 119, 123, 160, 161, 171, 228, 229, 232, 234, 263, 281]}, "(0, 0, ζ)": {"ζ = 0": [0, 0, 0, 118, 118, 129, 137, 147, 147, 227, 239, 239, 265, 265, 273], "ζ = 1/4*": [24, 24, 42, 116, 116, 127, 139, 149, 149, 225, 238, 238, 265, 265, 269], "ζ = 1/2": [45, 45, 80, 112, 112, 121, 144, 151, 151, 218, 236, 236, 259, 266, 266], "ζ = 3/4*": [61, 61, 104, 107, 107, 117, 149, 150, 150, 212, 232, 232, 244, 266, 266], "ζ = 1": [68, 68, 103, 103, 104, 124, 149, 149, 151, 211, 231, 231, 235, 266, 266]}}, "density_of_states": {"bin_width_cm-1": 20, "percent_of_modes": [0, 0, 1, 4, 10, 13, 12, 11, 7, 0, 2, 20, 10, 9, 0]}, "mean_frequency_cm-1": 170, "mean_frequency_by_element_cm-1": {"Y": 118, "Rh": 169, "Ge": 197}, "debye_temperature_of_the_mean_frequency_K": 326, "widest_gap_cm-1": 31, "branch_groups": [{"branches": 9, "range_cm-1": [0, 179], "kinetic_energy_percent": {"Rh": 43, "Y": 33, "Ge": 24}}, {"branches": 6, "range_cm-1": [210, 281], "kinetic_energy_percent": {"Ge": 64, "Rh": 35}}], "zero_point_energy_meV_per_atom": 31.6, "vibrational_free_energy_meV_per_atom": {"50 K": 31, "100 K": 28, "200 K": 10, "298 K": -19, "600 K": -151, "1000 K": -385}, "vibrational_entropy_J_per_K_mol_atoms": {"50 K": 2.8, "100 K": 10.5, "200 K": 23.7, "298 K": 32.8, "600 K": 49.6, "1000 K": 62.3}, "isochoric_heat_capacity_J_per_K_mol_atoms": {"50 K": 6.7, "100 K": 15.6, "200 K": 21.8, "298 K": 23.4, "600 K": 24.6, "1000 K": 24.8}, "isochoric_specific_heat_at_298_K_J_per_g_K": 0.266, "mean_on_site_force_constant_N_per_m": {"Y": 76, "Rh": 199, "Ge": 184}, "rms_displacement_along_one_axis_at_298_K_Å": {"Y": 0.084, "Rh": 0.069, "Ge": 0.071}, "rms_displacement_along_one_axis_at_0_K_Å": {"Y": 0.041, "Rh": 0.034, "Ge": 0.038}, "rms_displacement_by_axis_at_298_K_Å": {"Y": {"c": 0.09, "perpendicular to c": 0.081}, "Rh": {"c": 0.081, "perpendicular to c": 0.062}, "Ge": {"c": 0.069, "perpendicular to c": 0.072}}}, "structure": {"cell": {"a": 4.109, "c": 10.304}, "sites": [["Y", "2a", 0, 0, 0], ["Rh", "4d", 0, 0.5, 0.25], ["Ge", "4e", 0, 0, 0.3779]], "relaxed_in": "r²SCAN", "starting_structure": "a measured one from the Crystallography Open Database"}, "ground_state": {"method": "r²SCAN", "program": "dft", "energy_above_hull_meV_per_atom": 0, "magnetic_order": "none"}, "notes_on_the_results": {"notes": ["The zone's boundary is listed only where a wave doubles the cell. The softest mode there has 63% of its kinetic energy on Rh and 37% on Ge, and moves the atoms mostly perpendicular to c."]}, "run_times": {"this_property": ["r²SCAN single point (5 atoms, 1,152 k-points): 14 s on 4 vCPUs (AMD EPYC).", "r²SCAN single point, 35 runs: from 11 s (5 atoms, 1,152 k-points) to 2.2 min (20 atoms, 288 k-points) on 16 vCPUs, summing to 27 min.", "phonopy, phonon spectrum and thermal properties from given force constants (5 atoms): 2 s on 4 vCPUs (Intel Xeon).", "phonopy, phonon density of states from given force constants (5 atoms): 2 s on 4 vCPUs (Intel Xeon).", "phonopy, phonon dispersion from given force constants (5 atoms): 2 s on 4 vCPUs (Intel Xeon).", "Together these used 7.2 vCPU-hours."]}}